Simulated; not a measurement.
{"title": "A matched pair for the selective deposition of HfO₂: Hf(OiPr)₄, with no inhibitor, on oxidised Co and on SiO₂", "precursor": "Hf(OiPr)₄ [tetraisopropoxohafnium]", "series": ["Selective deposition: Hf(OiPr)₄ [tetraisopropoxohafnium], with no inhibitor, on two surfaces. The first is each member in turn, and the second is amorphous SiO₂ with 4.1 OH per nm²", "Selective deposition: each precursor, with no inhibitor, on two surfaces. The first is wurtzite CoO(0001) with 5.7 bridging OH per nm² (a model of cobalt's native oxide), and the second is amorphous SiO₂ with 4.1 OH per nm²"], "method": "Plane-wave PAW DFT, on periodic slabs. Learned potentials quenched any glass and proposed the poses and paths, and r²SCAN+rVV10 refined the lowest, so it gives the structures, bond lengths and charges. The other functionals' energies are single points on those structures, with hybrids only where the slab has a gap. A lower pose or path may exist, and only a few sorts of first reaction were searched.", "known_errors": "Such calculations failed our test of whether they predict a measured selectivity. A kinetic rule, which we fixed beforehand, turned their energies into a call of growth on one surface, on the other, or with no selectivity. It was right for 22 of 50 published cases (44%), where always saying “no selectivity” is right for 25. Of the 25 selective cases it got 6 and had 3 backwards, and it called 9 of the other 25 selective. Where all the functionals agreed it was right for 19 of 38. On 24 further cases it got 11, as does that same guess. This tests the slabs, the energies and that rule together, and says nothing of any one energy's accuracy. The simpler comparisons of rates that are given here weren't tested themselves, and neither they nor the methods' agreement should be read as a forecast of whether or where a film grows. Each surface is one small, ideal patch, which is taken to stay as it is. A rate is that of the most reactive site that was found, however scarce, so a face with few such sites can seem as reactive as one with many. Steps, grain boundaries, dirt, later reactions, the precursor's decomposition in the gas and the growth of nuclei are left out, so a ratio of first steps' rates isn't a film's selectivity. This method's transition states missed our check against measurements: r²SCAN+rVV10 put 18 of 19, mostly of small molecules on silicon and metals, lower against the gas than experiments do, and was off by 0.38 eV on average (76% of their mean size, or 3.7 decades in a rate at 250 °C), and rev-vdW-DF2 by 0.30 eV (59%). A second check judged r²SCAN+rVV10's mean errors by pass marks that we fixed beforehand. Its measurements are mostly of small molecules, and its desorptions mostly of weakly bound ones, near 200 K. The 55 free-energy barriers to desorption from metals were 22% off, mostly too high, which passes, but is no better than guessing one value for all (rev-vdW-DF2 was 30% off, mostly too low, and misses). Without Au and Ag r²SCAN+rVV10's error is 32%, which would miss. The 31 on bare oxides and graphite were 18% off, which passes (rev-vdW-DF2 was 29% off, and misses). The 20 prefactors of desorption were 1.5 decades off, mostly too high, which only just passes, but is no better than guessing one value for all. The 16 free-energy barriers to a first reaction on metals were 26% off, mostly too low, which misses (rev-vdW-DF2 was 26% off, mostly too low, and misses). The 14 free-energy barriers to a layer's decomposition on metals were 51% off, mostly too high, which misses, and is no better than guessing one value for all (rev-vdW-DF2 was 50% off, and misses). The worst was four times too high, in a perfect layer that left its fragments no free site, and 3 more layers gave no value. The 10 chances that a precursor reacts at a collision were 4.2 decades off, too high in 8, which misses, and is no better than guessing one value for all (rev-vdW-DF2 was 4.0 decades off, too high in 8, and misses). About half of those references are our estimates from the dose that saturates a face, whereas the calculation is for its best site. The 12 chances that H₂ or CH₄ reacts at a collision with a metal were 1.6 decades off, too high in 12, which passes (rev-vdW-DF2 was 1.0 decades off, too high in 10, and passes). The 43 full layers' densities were 27% off, which misses. On metals the outcome was right for 42 of 43 molecules that react on heating, and 18 of 27 that leave whole, which misses. Another 5 of its slowest cases hadn't ended. No rate was checked for a precursor of Mo, Ru or Hf, on a native oxide, or for any precursor on a layer. On the cobalt oxide, rev-vdW-DF2 and optB88-vdW nearly close the slab's gap (to 0.1 and 0.2 eV, against 0.9 in r²SCAN+rVV10 and 2.6 in HSE06-D3(BJ)), so their values there deserve less trust. For two layers' loss by heat they put the products 0.4 to 1.1 eV (18 to 36%) below r²SCAN+rVV10's, where HSE06-D3(BJ) put them 0.3 eV above. The SiO₂ slab isn't in its lowest form. The values here count from the slab as it was prepared, unless they say otherwise.", "definitions": "Energies are electronic ones, in eV, with no zero-point term. A binding energy, a top and a reaction energy count from the surface and the molecule apart, and are negative where they lie lower. A reaction's top is its highest saddle, or what stands in for one, and its products may lie higher still. Its barrier is that top above the whole molecule's bound state, as it's given. No barrier was searched between that state and the gas or a path's start, so the desorption barrier is taken as the binding's size. A reaction's values are those of the site where its path was followed, and its product may lie lower at another. A table of the fastest reaction's rates takes each method's own fastest at each temperature. A star marks what is bound to the surface, and ·H a molecule or ligand that has taken up a hydrogen.", "rates": {"about": "Rates are by transition-state theory, from each named method's energies on r²SCAN+rVV10's structures, with a value for each temperature. The spread is the range of the methods' logarithms. rev-vdW-DF2 and optB88-vdW are close kin, so their agreement shows little. Gases are ideal, with their translation, rigid rotation, symmetry number and spin. Calculated vibrations are r²SCAN+rVV10's harmonic ones, of the whole molecule and of the surface's light atoms that it engages. A small imaginary one counts as real, and any under 50 cm⁻¹ is raised to that. Estimated vibrations come from a rule of ours, which turns a gas's rigid motions into soft vibrations and is fitted to calculated ones, so their prefactors are only typical ones. On 919 calculated states, most of them outside that fit, it misses the free energy's thermal part by 12% on average (about 13-fold in a rate at 280 °C), and by far more with bulky ligands, so it's shifted to match a like calculated state where there is one. Every site is taken to cover 0.2 nm², to match the calculated one, to ignore its neighbours and to trap each molecule that strikes it while it's empty. Desorption follows from that by detailed balance. “At once” marks a constant over kT/h, about 10¹³ s⁻¹, where this theory fails and no spread is given. A reaction's rate is how fast an unreacted site is converted for good, if that were its only reaction. A product can fall back until its by-product leaves, or until a further step uses it up, which is assumed to take a second. Only the time that a site spends unreacted is counted, so a rate can exceed that step's. The rate includes the wait for a molecule, so it can't exceed the collisions, and methods that all reach that limit may still differ on the barrier. Tunnelling, other conformers and a weakly bound molecule's free gliding are left out, so the spread isn't the whole error. These are single steps on an ideal face, and not rates of growth.", "celsius": [150, 250, 350], "pressures_Pa": {"precursor": 10}}, "surfaces": {"oxidised Co": {"is": "wurtzite CoO(0001) with 5.7 bridging OH per nm² (a model of cobalt's native oxide)", "note": "A real native oxide is disordered, has the metal beneath it, and is closer to Co(OH)₂ and rock-salt CoO, whose Co has six bonds. Wurtzite stands in for those because a rock-salt slab had several orbital states within about 0.1 eV, between which repeated runs differed. No Hubbard U is applied to Co.", "slab's_band_edges_from_the_vacuum_eV": {"r²SCAN+rVV10": {"highest_filled": -4.19, "lowest_empty": -3.25}, "HSE06-D3(BJ)": {"highest_filled": -5.26, "lowest_empty": -2.65}}}, "SiO₂": {"is": "amorphous SiO₂ with 4.1 OH per nm²", "note": "This is one patch of 1.5 nm² of one glass, whose sites differ from each other and from other patches'. It has strained small rings, and hollows about 5 Å deep.", "slab's_band_edges_from_the_vacuum_eV": {"r²SCAN+rVV10": {"highest_filled": -8.15, "lowest_empty": -1.93}, "HSE06-D3(BJ)": {"highest_filled": -9.09, "lowest_empty": -1.75}}}}, "precursor_on_the_clean_surfaces": {"oxidised Co": {"cell": "1.40 nm², 120 atoms before the gas, 1×1 k-points and 540 eV", "doubts": ["Some of these results are doubtful; see the notes after them."], "whole_molecule": {"held_by": "2 bonds between its Hf and the face's O and 2 bonds between its O and the face's Co", "shortest_distances_Å": {"its Hf to the face's O": 2.2, "its O to the face's Co": 1.99}, "its_most_stretched_bond": "Hf–O, by 9%", "bader_charge_of_the_bound_molecule_e": -0.01, "binding_energy_eV": {"r²SCAN+rVV10": -3.03, "rev-vdW-DF2": -2.41, "optB88-vdW": -2.91, "HSE06-D3(BJ)": -2.81, "spread": "0.62 eV (20%)"}, "vibrations": "calculated", "desorption": {"log10_prefactor_per_second_at_250_C": 22.3, "log10_rate_constant_per_second": {"r²SCAN+rVV10": [-13.0, -6.2, -1.6], "rev-vdW-DF2": [-5.5, -0.2, 3.4], "optB88-vdW": [-11.6, -5.1, -0.7], "HSE06-D3(BJ)": [-10.3, -4.1, 0.2], "spread": [7.5, 6.0, 5.0]}}}, "fastest_reaction_by_r²SCAN+rVV10_at_250_C": {"equation": "O–H* + Hf(OiPr)₄ → O–Hf(OiPr)₃* + iPrOH", "sort": "exchange of its OiPr with the face's O–H", "lengths_at_its_top_Å": {"O–H, parting": 1.3, "H–O, forming": 1.14, "Hf–O, forming": 2.2}, "reaction_energy_with_the_by_product_in_the_gas_eV": {"r²SCAN+rVV10": -2.07, "rev-vdW-DF2": -1.6, "optB88-vdW": -1.92, "HSE06-D3(BJ)": -1.92, "spread": "0.47 eV (23%)"}, "desorption_barrier_of_the_by_product_eV": {"r²SCAN+rVV10": 0.59, "rev-vdW-DF2": 0.53, "optB88-vdW": 0.69, "HSE06-D3(BJ)": 0.49, "spread": "0.20 eV (34%)"}, "vibrations": "calculated", "log10_prefactor_per_second_at_250_C": 13.1}, "other_reactions": [{"equation": "Hf(OiPr)₄ → Hf(OiPr)₃* + OiPr*", "doubts": ["Some of these results are doubtful; see the notes after them."], "r²SCAN+rVV10": {"reaction_energy_eV": -2.51}, "notes_on_the_results": {"doubts": ["At 250 °C its product mostly falls back.", "Its saddle is very loose, or another motion's."]}}], "notes_on_the_results": {"doubts": ["The face has rearranged under the bound molecule, in that 2 of its Co–O bonds parted. The binding includes that, and no barrier to it was searched for."]}}, "SiO₂": {"cell": "1.45 nm², 101 atoms before the gas, 1×1 k-points and 540 eV", "whole_molecule": {"held_by": "1 bond between its Hf and the face's O and 2 hydrogen bonds between its O and the face's H", "shortest_distances_Å": {"its Hf to the face's O": 2.4, "its O to the face's H": 1.46}, "its_most_stretched_bond": "Hf–O, by 5%", "bader_charge_of_the_bound_molecule_e": 0.12, "binding_energy_eV": {"r²SCAN+rVV10": -1.68, "rev-vdW-DF2": -1.48, "optB88-vdW": -1.9, "HSE06-D3(BJ)": -1.7, "ωB97M-V": -1.64, "spread": "0.42 eV (25%)"}, "vibrations": "calculated", "desorption": {"log10_prefactor_per_second_at_250_C": 21.3, "log10_rate_constant_per_second": {"r²SCAN+rVV10": [1.7, 5.5, 8.0], "rev-vdW-DF2": [4.1, 7.4, 9.6], "optB88-vdW": [-0.9, 3.3, 6.2], "HSE06-D3(BJ)": [1.5, 5.3, 7.8], "ωB97M-V": [2.2, 5.8, 8.3], "spread": [5.0, 4.1, 3.4]}}}, "fastest_reaction_by_r²SCAN+rVV10_at_250_C": {"equation": "O–H* + Hf(OiPr)₄ → O–Hf(OiPr)₃* + iPrOH", "doubts": ["Some of these results are doubtful; see the notes after them."], "sort": "exchange of its OiPr with the face's O–H", "lengths_at_its_top_Å": {"O–H, parting": 1.12, "H–O, forming": 1.31, "Hf–O, forming": 2.34}, "reaction_energy_with_the_by_product_in_the_gas_eV": {"r²SCAN+rVV10": -1.2, "rev-vdW-DF2": -1.12, "optB88-vdW": -1.41, "HSE06-D3(BJ)": -1.34, "ωB97M-V": -1.22, "spread": "0.29 eV (24%)"}, "desorption_barrier_of_the_by_product_eV": {"r²SCAN+rVV10": 0.94, "rev-vdW-DF2": 0.81, "optB88-vdW": 1.0, "HSE06-D3(BJ)": 0.83, "ωB97M-V": 0.94, "spread": "0.19 eV (20%)"}, "vibrations": "calculated", "log10_prefactor_per_second_at_250_C": 12.2, "notes_on_the_results": {"doubts": ["Another proposed path, which might be lower, came to nothing in DFT."]}}}}, "comparison": {"about": "These are calculated steps on ideal slabs, and no forecast of whether or where a film grows, even where the methods agree. A rule that we built on such steps called 22 of 50 published cases of selective deposition rightly (44%), where always saying “no selectivity” gets 25. What follows comes from the same states as the rates above. The precursor's uptake is how often an empty site gains it for at least a second. Where the bound molecule stays that long, every collision is assumed to count, less any that a calculated saddle before that state turns back. Otherwise it's the collisions times the chance of its likeliest reaction that leaves its central atom there. It has a range where a product can fall back or carry that atom off, or where the whole molecule, if it ignored its neighbours, would fill most sites but leaves within a second, as the further step that uses that state up takes a second or no time. Where r²SCAN+rVV10 has a by-product leave within that second, its calculated exit is the further step, and gives no range.", "log10_of_the_precursor's_uptake_on_oxidised Co_over_that_on_SiO₂": {"r²SCAN+rVV10": [0.0, 0.0, 0.0], "rev-vdW-DF2": [0.0, 0.0, 0.2], "optB88-vdW": [0.0, 0.0, 0.0], "HSE06-D3(BJ)": [0.0, 0.0, 0.0], "spread": [0.0, 0.0, 0.2]}, "at_250_C": "By r²SCAN+rVV10, on oxidised Co the precursor binds by 3.0 eV and stays, and is assumed to be taken up at every collision, which is an upper limit, as any barrier on its way in is left out. On oxidised Co the face has to rearrange to reach its bound state. On SiO₂ the precursor is taken up by reacting (O–H* + Hf(OiPr)₄ → O–Hf(OiPr)₃* + iPrOH), at about 10^4 s⁻¹. Its calculated uptake is within tenfold on the two by all 4 methods. It's over 1 s⁻¹ on both by all 4 methods."}, "run_times": {"about": "Measured hours of all the calculations that this pair draws on, most of which other records share. A card is a GPU.", "programs": ["dft", "dft", "PET-MAD-S 1.6.0", "PET-OMat-S 1.0.0", "simple-dftd3 1.7"], "r²SCAN+rVV10": {"core_hours": 996.41, "card_hours": 0.15}, "rev-vdW-DF2": {"core_hours": 15.12}, "optB88-vdW": {"core_hours": 27.66}, "HSE06-D3(BJ)": {"core_hours": 100.95, "card_hours": 0.04}, "ωB97M-V": {"core_hours": 0.24, "card_hours": 0.08}, "searches, and other runs": {"core_hours": 205.48, "card_hours": 0.13}}}